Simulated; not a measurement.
{"formula": "Ca2La7", "space_group": "P-31m", "property": "orbital make-up of the electronic states", "method": {"name": "r²SCAN, with Löwdin's projections of the states", "program": "our DFT code", "known_error": "In our tests on 61 crystals, our DFT code and VASP agreed within 0.05 eV on a centre and 1 point on a share nine times in ten, but another choice of orbitals often changes a share by 10 to 60% of itself, and typically moves a centre by 0.1 eV, or by 0.3 for an early metal's d and 0.7 for a metal's p."}, "notes": ["Our DFT code projects the states on free atoms' orbitals, made orthogonal by Löwdin's method, and our own script averages over energy, so counts and shares are approximate.", "A shell's centre is the mean energy of the middle 80% of its filled states, over all its element's atoms, and its marks are the means around their 10% and 90% points. Its count includes its share of the bonds, so a formally empty shell has one too.", "Energies are from the Fermi level, and states are counted down to −12 eV, or −17 for La 5d. A shell may have gaps between its marks, so its centre is a mean and needn't be a level. Weight in a distant band can pull a mark far out, and the centre too.", "Densities of states are of both spins, and are converged to about 5%, except beside narrow peaks and in dips. Those at the Fermi level are averaged over about 0.1 eV, so beside a steep edge they take in its tail.", "The rest of the states lies in shells that aren't named, such as most elements' outer s, or in no orbital, as between the atoms. Most metals' empty p shells aren't projected on, so their neighbours' counts and shares take in part of that weight.", "The empty d shell of Ca is projected on for the shares, and not for the counts.", "The d shells of Ca and La are wide enough to take in part of the neighbours' states, so their weight in the filled states and at the Fermi level can be too high.", "The f shell of La is empty in the free atom, so its count is mixed in from other states, and its weight in the filled states and at the Fermi level depends much on the projection.", "The remaining notes are on the crystal's structure and ground state.", "r²SCAN can give a metal moments that are too large, or that the real one lacks, and can choose the wrong order."], "caution": "The crystal's structure or ground state is in some doubt; see the notes after the results.", "values": {"filled_shells": {"La 5d": {"electrons_per_atom": 2.4, "centre_eV": -0.87, "lower_mark_eV": -1.6, "upper_mark_eV": -0.3}, "La 4f": {"electrons_per_atom": 0.1, "centre_eV": -0.65, "lower_mark_eV": -1.4, "upper_mark_eV": -0.1}}, "states_at_the_fermi_level_per_eV_per_atom": 0.97, "mean_states_per_eV_per_atom_in_ranges_from_the_fermi_level": {"−1.5 to 0 eV": 1.42, "−0.3 to 0 eV": 0.93, "0 to 0.3 eV": 1.14, "0 to 1.5 eV": 1.74}, "shares_at_the_fermi_level_percent": {"La 5d": 69, "Ca 3d": 12, "La 4f": 7, "the rest": 13}, "states_at_the_fermi_level_per_eV_per_atom_of_its_element": {"Ca 3d": 0.51, "La 5d": 0.86, "La 4f": 0.089}}, "structure": {"cell": {"a": 6.65, "c": 9.389}, "sites": [["Ca", "2c", "1/3", "2/3", 0], ["La", "1a", 0, 0, 0], ["La", "6k", 0.3294, 0, 0.3393]], "relaxed_in": "r²SCAN", "starting_structure": "a calculated one from the Alexandria database"}, "ground_state": {"method": "r²SCAN", "program": "our DFT code", "energy_above_hull_meV_per_atom": 20, "magnetic_order": "antiferromagnetic"}, "notes_on_the_results": {"notes": ["Within 1.5 eV of the Fermi level the density of states, per eV and atom and averaged over about 0.1 eV, is highest (2.68) at the upper end of that range. Within 1.5 eV of the Fermi level it is lowest (0.85) at −0.10 eV.", "The remaining notes are on the crystal's structure and ground state.", "In its magnetic order, a distortion shifts atoms by up to 0.08 Å, which is averaged out in the structure that is given."]}, "run_times": {"this_property": ["Our DFT code, r²SCAN single point with density of states, with its SCF unconverged, 2 runs (36 atoms, 108 k-points, 432-point k-mesh for the density of states, spin-polarised): 22 to 23 min each on 16 vCPUs (AMD EPYC).", "Our DFT code, r²SCAN single point with density of states, 2 runs (36 atoms, 108 k-points, 432-point k-mesh for the density of states, spin-polarised): 17 to 18 min each on 32 vCPUs (AMD EPYC).", "Together these used 31 vCPU-hours.", "Of these, the runs added for the analysis of the shells (methods run: r²SCAN) used 15 vCPU-hours.", "Of these, the runs added for the analysis of the Fermi level (methods run: r²SCAN) used 16 vCPU-hours.", "A calculation may also rest on runs that weren't added for it."]}}